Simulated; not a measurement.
{"formula": "Co3O4", "space_group": "Fd-3m", "property": "the elastic constants, and the bulk, shear and Young's moduli", "method": {"name": "small strains, starting from the crystal as relaxed in revTPSS", "program": "VASP 6.6.1", "run_in": "revTPSS", "as_run": ["VASP strained the relaxed crystal, in revTPSS."], "in_general": "The cell is strained slightly along each independent direction, its atoms are relaxed, and the elastic constants are read from the stresses, in the ground state's own method and magnetic order. The moduli are Hill's means for a dense polycrystal at 0 K. They say how a perfect crystal gives at first, and nothing of when it yields or breaks. Our DFT code, VASP or ABINIT gives the forces and stresses, and our own scripts fit the constants to them. Outside our DFT code they also relax the atoms, and they correct VASP's stress for its cutoff."}, "notes": ["VASP strained the relaxed crystal, in revTPSS."], "values": {"bulk_modulus_in_GPa": null, "shear_modulus_in_GPa": null, "Young's_modulus_in_GPa": null}, "structure": {"origin_choice": 2, "cell": {"a": 8.06}, "sites": [["Co", "8a", 0.125, 0.125, 0.125], ["Co", "16d", 0.5, 0.5, 0.5], ["O", "32e", 0.2631, 0.2631, 0.2631]], "relaxed_in": "revTPSS", "starting_structure": "a measured one from the Crystallography Open Database"}, "notes_on_the_results": {"notes": ["Stiffness: no result. A strained cell's calculation didn't finish."]}, "run_times": {"this_calculation": ["The learned potential PET-OMat, finite-difference Hessian to precondition DFT's relaxation (28 atoms): 13 s on 4 vCPUs (AMD EPYC).", "VASP, revTPSS relaxation in a fixed cell for the elastic constants, unfinished (28 atoms, 242 k-points, spin-polarised): 5.0 h on 32 vCPUs (AMD EPYC).", "Together these used 160 vCPU-hours."]}}